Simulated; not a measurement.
{"material": "amorphous SiO₂/largely crystalline HfO₂ with an oxide layer of 50% Be and 50% Ti", "family": "dipole layers between amorphous silica and largely crystalline hafnia", "design": {"dopant": "Ti", "codopant": "Be", "share": 50}, "added_cations_1e14_per_cm2": {"Be": 3.63, "Ti": 3.63}, "method": "Learned potentials made this structure. NEP89 quenched the two films, and PET-MAD relaxed them, and then, with every mass set to 25 u, melted the middle of the stack at 5000 K, held it at 3200 K for 4.5 ps, cooled it to 1400 K in 9 ps and then to 100 K, and relaxed it. r²SCAN at 500 eV (PAW, Γ point, dipole correction) then relaxed it for up to 12 steps, towards 0.12 eV/Å. Atoms tagged 0 stayed where the potentials put them, and those tagged 2 moved as one body. The undoped stacks' and crystalline oxides' values were calculated beforehand in the DFT code, with the same PAW files. A threshold shift is the vacuum step of a blank, which is the same stack with a layer of HfO₂, less this stack's.", "check_against_measurements": "This method missed its check: for six elements, differences between mean shifts were 0.32 V off, where 0.25 was allowed and predicting no change gives 0.44. That supports a large change's direction, and not its size. The other quantities are unchecked. No measured shift was compared for Be. Measured with Ti alone, in other stacks: about +0.25 V for 1 nm of its oxide (Maeng et al., Applied Physics Letters 96, 082905, 2010).", "limits": "There is no silicon channel, gate metal or fixed charge, and the layer was put at the interface by hand. The potentials have no explicit long-range electrostatics. PET-MAD's energies favour large dipoles more than r²SCAN's do, so it probably exaggerates differences between layers. The slab's free faces can set its gap. The melt's height is fixed by an assumed volume for each oxide, which the added thickness mostly repeats.", "note": "This is one small glass. Its step scatters from glass to glass by 0.6 to 1.2 V, depending on the layer, so only the mean of many is a prediction. A state's shares are as the DFT code divides it among the atoms, and another division would give other shares.", "zero_of_the_shifts": "The blank only adds HfO₂ to HfO₂, which should shift nothing, yet its vacuum step lies 0.26 ± 0.05 V from that of the stack with no layer, for an unknown cause. So the zero of these shifts is unsure by about that much, and those from the blank were mostly more negative than the measured ones.", "threshold_shift_of_all_cells_V": {"mean": 0.081, "standard_error": 0.068, "cells": 128, "mean_from_the_stack_with_no_layer": 0.345}, "r2SCAN": {"vacuum_step_hafnia_less_silica_eV": -1.465, "slab_gap_eV": 3.409, "highest_filled_state_shares": {"Si": 0.01, "O": 0.94, "Hf": 0.03, "Be": 0.01, "Ti": 0.01}, "lowest_empty_state_shares": {"Si": 0.0, "O": 0.2, "Hf": 0.05, "Be": 0.0, "Ti": 0.75}, "threshold_shift_V": -0.447, "largest_force_left_eV_per_angstrom": 0.103, "dopants": {"Be": {"effective_coordination_number": 3.13, "oxygen_bond_angstrom": 1.571, "share_of_its_oxygens_on_Si": 0.45, "share_of_its_oxygens_on_Hf": 0.55}, "Ti": {"effective_coordination_number": 4.48, "oxygen_bond_angstrom": 1.88, "share_of_its_oxygens_on_Si": 0.45, "share_of_its_oxygens_on_Hf": 0.65}}, "Si_O_Si_bridges": 40, "oxygens_on_one_Si": 16, "O_O_bonds": 0}, "structure_from_the_learned_potentials": {"cell_angstrom": [10.5, 10.5, 28.0], "elements": "Si Si O O O O Si Si O Si Si Si O O Si O O O O O Si Si Si O Si Si O O Si Si O Si O O O O O Si Si O O O O O O O O O O O Si O Si O O O Si O O O Si O O O O O O O O Si Si O O O O O O O O Hf Hf O Hf Hf O O Hf O O Hf Hf O O O Hf O O O O O O O Hf O O Hf Hf Hf Hf O O Hf Hf O O O Hf Hf O O O O O O Hf O O Hf Hf O O O O Hf O O Hf O O O Hf O Hf O O O O O O Be O Be O O O Ti Ti O Be Ti Ti O Be O", "tags": "01010001011101111101010101100000111011110001101110110101101000011001101012222211222222211221121212121111111222211221222111212212121221111122111111111111111111111111", "positions_angstrom": [[0.085, 1.847, 6.205], [0.66, 9.187, 9.718], [5.733, 1.923, 8.868], [10.311, 4.06, 12.327], [9.48, 2.924, 5.574], [9.494, 8.159, 6.145], [8.336, 3.964, 6.201], [9.882, 8.556, 14.381], [6.788, 7.422, 5.915], [0.829, 0.869, 14.073], [5.184, 2.097, 10.506], [2.758, 1.898, 11.895], [6.843, 3.628, 5.626], [2.088, 9.231, 10.486], [3.44, 8.426, 10.963], [6.338, 2.354, 11.587], [2.931, 6.889, 11.212], [2.351, 7.85, 14.133], [8.656, 5.58, 6.096], [6.995, 8.075, 13.462], [0.212, 9.227, 6.496], [0.602, 3.855, 10.921], [4.4, 2.756, 8.473], [10.49, 4.678, 14.961], [8.275, 7.118, 6.577], [8.552, 8.001, 9.614], [10.444, 0.029, 10.307], [4.267, 8.167, 5.134], [3.259, 9.254, 5.884], [3.869, 7.798, 8.252], [1.657, 8.867, 5.773], [5.261, 3.991, 5.887], [6.354, 9.647, 15.946], [7.778, 7.405, 10.892], [8.23, 3.601, 13.923], [4.216, 2.88, 5.262], [3.653, 10.109, 14.939], [7.995, 7.266, 12.483], [3.685, 8.747, 13.973], [4.146, 3.335, 9.97], [1.594, 2.156, 5.656], [10.28, 0.24, 6.009], [2.362, 7.375, 8.68], [4.517, 8.257, 9.725], [0.229, 9.871, 13.989], [8.092, 7.309, 8.197], [8.487, 1.63, 9.469], [1.476, 5.21, 10.68], [8.05, 7.625, 17.113], [3.715, 9.208, 7.454], [7.213, 4.975, 14.049], [8.134, 9.576, 9.585], [5.203, 6.975, 5.813], [3.996, 8.989, 12.379], [8.313, 3.641, 7.781], [8.416, 0.598, 11.874], [8.854, 0.323, 10.33], [0.012, 2.103, 7.807], [10.155, 7.904, 10.027], [4.516, 6.73, 7.253], [3.172, 1.799, 5.933], [5.078, 5.465, 5.187], [3.427, 1.845, 7.544], [10.014, 3.73, 9.755], [1.613, 2.6, 10.962], [3.462, 0.288, 5.377], [4.916, 3.97, 7.499], [8.677, 9.147, 15.308], [3.98, 1.116, 11.079], [9.313, 2.744, 8.675], [9.93, 3.663, 13.848], [0.502, 9.185, 8.115], [8.708, 0.832, 17.396], [4.301, 4.211, 21.054], [1.824, 2.456, 22.811], [4.633, 5.961, 22.865], [9.883, 2.454, 22.866], [1.824, 5.958, 22.812], [3.562, 2.995, 12.768], [9.535, 5.932, 17.2], [3.19, 9.458, 21.338], [7.073, 9.459, 22.81], [5.778, 7.707, 22.44], [0.527, 4.203, 22.441], [4.301, 0.709, 21.054], [1.773, 7.708, 20.853], [0.526, 7.704, 22.44], [3.07, 4.063, 17.426], [6.089, 1.402, 16.854], [0.529, 0.704, 22.441], [8.441, 9.457, 21.338], [5.716, 4.388, 13.973], [5.525, 4.3, 17.167], [9.553, 0.705, 21.053], [4.442, 2.554, 17.488], [7.023, 7.704, 20.853], [3.89, 2.512, 15.395], [1.824, 9.456, 22.811], [10.208, 7.54, 18.323], [7.075, 5.959, 22.813], [4.863, 8.011, 14.833], [2.85, 9.389, 19.264], [6.836, 4.296, 18.709], [8.196, 9.432, 19.118], [5.574, 5.958, 19.06], [1.681, 7.768, 18.611], [1.632, 4.123, 18.724], [3.19, 5.96, 21.338], [5.776, 0.707, 22.441], [4.632, 9.457, 22.865], [7.071, 2.456, 22.81], [4.496, 9.23, 16.767], [1.692, 6.183, 15.042], [9.884, 5.955, 22.863], [1.773, 4.207, 20.855], [2.332, 5.138, 13.384], [8.44, 2.454, 21.339], [8.441, 5.955, 21.338], [4.63, 2.46, 22.866], [5.585, 7.394, 17.026], [3.003, 2.402, 19.223], [1.176, 5.872, 17.11], [9.551, 4.203, 21.054], [8.269, 2.522, 19.251], [3.19, 2.459, 21.338], [7.023, 0.706, 20.854], [0.734, 9.743, 17.839], [5.776, 4.208, 22.442], [9.324, 9.285, 17.377], [7.021, 4.208, 20.855], [5.77, 2.459, 19.058], [1.773, 0.709, 20.853], [9.552, 7.706, 21.051], [6.766, 7.64, 18.721], [0.016, 7.471, 15.446], [10.192, 4.421, 18.44], [6.916, 0.731, 18.639], [2.766, 5.992, 19.172], [4.302, 7.709, 21.052], [9.883, 9.454, 22.865], [1.955, 0.64, 18.662], [8.143, 5.951, 19.075], [4.153, 5.867, 17.462], [3.438, 0.642, 17.225], [10.128, 2.024, 13.905], [7.698, 5.688, 12.68], [5.686, 9.561, 18.515], [3.07, 7.774, 17.126], [1.913, 0.913, 12.854], [2.116, 6.448, 9.887], [3.576, 5.499, 15.485], [3.056, 1.03, 15.534], [8.271, 4.005, 17.102], [6.794, 1.117, 14.176], [7.512, 6.012, 15.249], [3.946, 3.988, 14.258], [9.355, 2.665, 17.817], [0.646, 2.191, 18.232], [6.499, 0.635, 15.596], [7.564, 1.867, 12.872], [6.818, 7.936, 15.293], [9.474, 7.756, 13.012], [2.317, 5.702, 11.985], [1.533, 1.208, 15.448]]}, "structure_after_r2SCAN": {"cell_angstrom": [10.5, 10.5, 28.0], "elements": "Si Si O O O O Si Si O Si Si Si O O Si O O O O O Si Si Si O Si Si O O Si Si O Si O O O O O Si Si O O O O O O O O O O O Si O Si O O O Si O O O Si O O O O O O O O Si Si O O O O O O O O Hf Hf O Hf Hf O O Hf O O Hf Hf O O O Hf O O O O O O O Hf O O Hf Hf Hf Hf O O Hf Hf O O O Hf Hf O O O O O O Hf O O Hf Hf O O O O Hf O O Hf O O O Hf O Hf O O O O O O Be O Be O O O Ti Ti O Be Ti Ti O Be O", "tags": "01010001011101111101010101100000111011110001101110110101101000011001101012222211222222211221121212121111111222211221222111212212121221111122111111111111111111111111", "positions_angstrom": [[0.085, 1.847, 6.205], [0.668, 9.133, 9.714], [5.733, 1.923, 8.868], [10.371, 3.9, 12.31], [9.48, 2.924, 5.574], [9.494, 8.159, 6.145], [8.336, 3.964, 6.201], [9.857, 8.273, 14.177], [6.788, 7.422, 5.915], [0.829, 0.55, 13.93], [5.135, 2.009, 10.464], [2.714, 1.704, 11.774], [6.843, 3.628, 5.626], [2.09, 9.159, 10.502], [3.449, 8.339, 10.922], [6.259, 2.237, 11.566], [2.948, 6.797, 11.169], [2.388, 7.66, 13.958], [8.656, 5.58, 6.096], [6.948, 7.707, 13.332], [0.212, 9.227, 6.496], [0.628, 3.753, 10.882], [4.4, 2.756, 8.473], [10.394, 4.439, 14.948], [8.275, 7.118, 6.577], [8.563, 7.933, 9.615], [10.454, -0.032, 10.316], [4.267, 8.167, 5.134], [3.259, 9.254, 5.884], [3.869, 7.798, 8.252], [1.657, 8.867, 5.773], [5.261, 3.991, 5.887], [6.341, 9.241, 15.893], [7.767, 7.181, 10.787], [8.262, 3.281, 13.789], [4.216, 2.88, 5.262], [3.773, 9.81, 14.843], [7.96, 6.925, 12.356], [3.758, 8.496, 13.852], [4.11, 3.277, 9.979], [1.594, 2.156, 5.656], [10.28, 0.24, 6.009], [2.362, 7.375, 8.68], [4.54, 8.214, 9.703], [0.123, 9.612, 13.699], [8.092, 7.309, 8.197], [8.516, 1.581, 9.445], [1.516, 5.097, 10.621], [7.958, 7.22, 16.892], [3.715, 9.208, 7.454], [7.231, 4.631, 13.908], [8.126, 9.501, 9.645], [5.203, 6.975, 5.813], [4.089, 8.868, 12.304], [8.313, 3.641, 7.781], [8.426, 0.532, 11.854], [8.871, 0.273, 10.312], [0.012, 2.103, 7.807], [10.168, 7.844, 10.009], [4.516, 6.73, 7.253], [3.172, 1.799, 5.933], [5.078, 5.465, 5.187], [3.427, 1.845, 7.544], [9.996, 3.722, 9.756], [1.574, 2.444, 10.866], [3.462, 0.288, 5.377], [4.916, 3.97, 7.499], [8.624, 8.796, 15.104], [3.944, 0.968, 10.94], [9.313, 2.744, 8.675], [9.962, 3.409, 13.785], [0.502, 9.185, 8.115], [8.616, 0.4, 17.175], [4.2, 3.762, 20.825], [1.724, 2.007, 22.582], [4.533, 5.512, 22.636], [9.783, 2.004, 22.637], [1.724, 5.509, 22.583], [3.504, 2.802, 12.652], [9.45, 5.479, 16.863], [3.09, 9.008, 21.109], [6.973, 9.01, 22.581], [5.678, 7.258, 22.211], [0.426, 3.754, 22.212], [4.2, 0.26, 20.826], [1.672, 7.259, 20.624], [0.425, 7.255, 22.211], [2.964, 3.658, 17.21], [5.968, 0.984, 16.697], [0.429, 0.255, 22.212], [8.341, 9.008, 21.109], [5.763, 3.984, 13.904], [5.435, 3.868, 16.997], [9.453, 0.256, 20.824], [4.346, 2.144, 17.353], [6.923, 7.255, 20.624], [3.817, 2.14, 15.231], [1.724, 9.007, 22.582], [10.08, 7.092, 18.066], [6.974, 5.51, 22.584], [4.867, 7.648, 14.691], [2.791, 8.934, 19.01], [6.781, 3.844, 18.496], [8.114, 8.996, 18.902], [5.509, 5.509, 18.897], [1.545, 7.314, 18.355], [1.53, 3.692, 18.501], [3.089, 5.511, 21.11], [5.675, 0.258, 22.212], [4.532, 9.008, 22.636], [6.97, 2.007, 22.581], [4.423, 8.824, 16.686], [1.779, 6.029, 14.957], [9.783, 5.506, 22.634], [1.673, 3.758, 20.626], [2.279, 4.969, 13.3], [8.34, 2.005, 21.11], [8.34, 5.506, 21.109], [4.53, 2.011, 22.638], [5.489, 6.988, 16.893], [2.896, 1.984, 19.011], [1.125, 5.556, 16.951], [9.45, 3.754, 20.826], [8.188, 2.087, 19.018], [3.09, 2.01, 21.109], [6.922, 0.257, 20.625], [0.639, 9.293, 17.678], [5.675, 3.759, 22.213], [9.249, 8.845, 17.158], [6.92, 3.759, 20.626], [5.679, 2.027, 18.895], [1.673, 0.26, 20.624], [9.451, 7.257, 20.822], [6.714, 7.191, 18.53], [0.061, 7.266, 15.267], [10.115, 3.982, 18.094], [6.835, 0.294, 18.434], [2.69, 5.562, 18.969], [4.201, 7.26, 20.823], [9.783, 9.005, 22.636], [1.858, 0.193, 18.457], [8.06, 5.502, 18.839], [4.105, 5.443, 17.34], [3.376, 0.242, 17.083], [10.253, 1.812, 13.884], [7.632, 5.344, 12.512], [5.594, 9.131, 18.394], [2.948, 7.343, 16.835], [1.925, 0.677, 12.732], [2.119, 6.385, 9.852], [3.616, 5.159, 15.342], [3.052, 0.633, 15.406], [8.156, 3.534, 16.865], [6.711, 0.771, 14.085], [7.62, 5.638, 15.104], [3.957, 3.658, 14.194], [9.268, 2.208, 17.566], [0.545, 1.754, 18.05], [6.414, 0.216, 15.463], [7.431, 1.664, 12.835], [6.784, 7.584, 15.158], [9.446, 7.384, 12.873], [2.342, 5.584, 11.927], [1.523, 0.675, 15.344]]}, "run_times": ["melt and quench of 2 cells with the learned potential PET-MAD, 64 runs (164 atoms): 2,217 to 6,527 s each on 4 vCPUs (AMD EPYC, Intel Xeon).", "r²SCAN relaxation, 128 runs (164 atoms): 104 to 839 s each on 16 vCPUs (AMD EPYC, Intel Xeon).", "HSE06 single point, 4 runs (164 atoms): 380 to 562 s each on 16 vCPUs (AMD EPYC)."]}